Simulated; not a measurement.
{"formula": "SrPdAg2In", "space_group": "Imm2", "property": "optical response and colour of a metal", "method": {"name": "r²SCAN", "program": "dft", "known_error": "In our tests on 21 metals, its reflectance near 633 nm missed the measured one by 4 percentage points in the median, but by 19 to 28 in copper, TiN and AuAl₂, and in an earlier test by 38 in VN."}, "notes": ["The spectrum is that of independent particles, without local fields or spin–orbit coupling. The free electrons' damping isn't calculated, but taken as 0.1 eV. The transitions between bands are smeared by 0.1 eV, and their lifetimes, which would smooth peaks and dips, are left out.", "A reflectance is a flat surface's at normal incidence, and the colour is that of its mirror reflection in daylight. They and ε are means over polarisations. The film is free-standing and has that mean ε, and the sunlight is AM1.5G. The sphere is far smaller than the wavelength, and a value for a range is a mean over photon energy.", "r²SCAN puts the filled d bands of Ag too high, so any transitions from them begin too low, in a true metal by some tenths of an eV.", "The lowest plasmon is taken as the first energy at which ε₁ rises through zero with an ε₂ under 2, or under 5 if that zero is sharp. The strongest peak of energy loss can lie far higher."], "structure": {"cell": {"a": 4.129, "b": 4.494, "c": 12.463}, "sites": [["Sr", "2a", 0, 0, 0], ["Pd", "2a", 0, 0, 0.401], ["Ag", "2a", 0, 0, 0.6168], ["Ag", "2b", 0, 0.5, 0.2699], ["In", "2b", 0, 0.5, 0.7593]], "relaxed_in": "r²SCAN", "starting_structure": "a calculated one from the Alexandria database"}, "values": {"unscreened_plasma_energy_of_free_electrons_eV": 5.33, "least_unscreened_plasma_energy_over_polarisations_eV": 4.81, "polarisation_of_plasmon_and_onset": "along b", "lowest_plasmon_eV": 7.92, "interband_onset_eV": null, "reflectance_percent": {"450 nm": 56, "550 nm": 68, "633 nm": 75, "650 nm": 76}, "permittivity_at_633_nm": {"ε1": -13, "ε2": 9.4}, "interband_ε2": {"0.5 eV": 60, "0.75 eV": 44, "1 eV": 33, "1.25 eV": 25, "1.5 eV": 22, "2 eV": 8.5, "3 eV": 6.1, "5 eV": 3.2}, "plasmonic_quality_−ε1/ε2_at_633_nm": 1.4, "colour_CIELAB": {"L*": 86, "a*": 2, "b*": 10, "C*": 11}, "sunlight_absorbed_by_an_opaque_piece_percent": 28, "daylight_through_a_10_nm_film_percent": 42, "width_of_hyperbolic_range_eV": 0.0, "absorption_of_a_small_sphere_in_water_um2_per_um3": {"400 to 700 nm": 31, "700 to 1350 nm": 3.9}, "mean_interband_ε2_from_800_to_2500_nm": 35}, "ground_state": {"method": "r²SCAN", "program": "dft", "energy_above_hull_meV_per_atom": 90, "magnetic_order": "none"}, "notes_on_the_results": {"notes": ["The free electrons' plasma energy is 5.33 eV (5.3 along a, 5.8 along b and 4.8 along c). The plasmon is given for light polarised along b, where the crystal conducts best. That polarisation's ε₁ first rises through zero at 5.48 eV, but with an ε₂ of 3.0 that is too damped to count as a plasmon. With such a loss a zero counts only if its width is under a fifth of its energy, and this one's width is 4.39 eV. The lowest zero that is sharp, or has little loss, is the plasmon at 7.92 eV. By axis, the lowest plasmons are: 7.13 eV along a, 7.92 eV (a zero at 5.48 eV is too damped) along b and 7.78 eV (a zero at 3.99 eV is too damped) along c.", "For light polarised along b, the ε₂ of the transitions between bands is already over 1 at 0.3 eV, the lowest energy that is looked at, so no onset is given. A clear window, in which it stays under 1 just above the plasmon, is looked for only where the plasmon lies under 5 eV.", "At 633 nm, depending on the polarisation, it reflects 72% along a, 75% along b and 78% along c, a contrast of 5 points by the unrounded values.", "The absorption of a small sphere of it in water has no strong, clear peak between 0.5 and 5 eV, but rises to 108 μm² per μm³ by 5 eV. The sphere's plasmon needs ε₁ near −3.5 and a small ε₂.", "From 7.14 eV to 7.91 eV, ε₁ is negative for one polarisation and positive for another, and that is the widest of several such stretches. But to count as hyperbolic it has to be larger in size than ε₂ in both, and no such range is 0.05 eV wide. Within that stretch it comes nearest at 7.40 eV, where ε is 0.32 + 1.9i along a, −0.44 + 2.2i along b and −0.22 + 1.9i along c."]}, "run_times": {"this_property": ["r²SCAN single point with independent-particle optics (5 atoms, 540 k-points, 270-point k-mesh for the optics, 85 bands, k·p interpolation between the k-points): 84 s on 4 vCPUs (AMD EPYC)."]}}